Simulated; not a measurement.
{"formula": "Y3Mg3PtCuZn", "space_group": "P-6", "property": "electric field gradients and quadrupole couplings", "method": {"name": "r²SCAN", "program": "dft", "known_error": "These runs use's own PAW data, which differ from the ground state's."}, "notes": ["The gradients are for atoms at rest. Vzz is the tensor's principal value of largest size. A coupling is the size of eQVzz/h, for the isotope's tabulated quadrupole moment Q (Stone, IAEA, INDC(NDS)-0833, 2021).", "Spin–orbit coupling is left out, which can move the gradients at and beside Pt. In our tests it moved some heavy elements' by next to nothing, and Bi's in Bi₂Se₃ by over half.", "We haven't compared a gradient at Pt with measurement, so the known error doesn't cover it."], "caution": "Some of these results are doubtful; see the notes after them.", "values": {"sites": {"Y": {"Vzz_1e21_V_per_m2": 4.02, "asymmetry": 0.06}, "Mg": {"Vzz_1e21_V_per_m2": -0.26, "asymmetry": 0.71, "isotope": "25Mg", "quadrupole_coupling_size_MHz": 1.25, "highest_NQR_line_MHz": 0.346}, "Pt": {"Vzz_1e21_V_per_m2": 26.9, "asymmetry": 0.0, "Vzz_axis": "along c"}, "Cu": {"Vzz_1e21_V_per_m2": 1.11, "asymmetry": 0.0, "isotope": "63Cu", "quadrupole_coupling_size_MHz": 5.89, "highest_NQR_line_MHz": 2.94}, "Zn": {"Vzz_1e21_V_per_m2": 2.28, "asymmetry": 0.0, "isotope": "67Zn", "quadrupole_coupling_size_MHz": 6.72, "highest_NQR_line_MHz": 2.02}}}, "structure": {"cell": {"a": 7.586, "c": 3.936}, "sites": [["Y", "3j", 0.3176, 0.0715, 0], ["Mg", "3k", 0.0901, 0.6635, 0.5], ["Pt", "1b", 0, 0, 0.5], ["Cu", "1c", "1/3", "2/3", 0], ["Zn", "1f", "2/3", "1/3", 0.5]], "relaxed_in": "r²SCAN", "starting_structure": "a calculated one from the Open Quantum Materials Database"}, "ground_state": {"method": "r²SCAN", "program": "dft", "energy_above_hull_meV_per_atom": 0, "magnetic_order": "none"}, "notes_on_the_results": {"notes": ["By Löwdin's projections in the DFT code, Pt's d orbitals hold 9.09 electrons, and dxy + dx²−y² − (dxz + dyz)/2 − dz² is +0.04, with z along the axis of Vzz. These counts move charge from anions to cations, so they compare only between sites with like neighbours, and to about 0.03 electron. A positive imbalance makes Vzz more positive, but uneven p orbitals, which aren't counted, often outweigh it.", "The gradient at Pt is what is left of large parts that cancel.", "At Y, Mg, Cu and Zn, a coarser mesh of k-points may change the gradient by up to a quarter, or by 0.04 × 10²¹ V/m² where it is small."]}, "run_times": {"this_property": ["r²SCAN single point with electric field gradients (9 atoms, 2,541 k-points): 3.4 min on 4 vCPUs (Intel Xeon).", "r²SCAN single point with electric field gradients on a coarser k-mesh as a check (9 atoms, 1,200 k-points): 2.3 min on 4 vCPUs (Intel Xeon).", "r²SCAN single point (9 atoms, 637 k-points): 47 s on 4 vCPUs (AMD EPYC).", "Together these used 26 vCPU-minutes."]}}